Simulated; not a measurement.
{"formula": "NiPdTe3", "space_group": "Pm", "property": "electric field gradients and quadrupole couplings", "method": {"name": "r²SCAN", "program": "our DFT code", "known_error": "In our tests on 74 crystals, 83 quadrupole couplings of various elements lay typically 10% from the measured ones, and within 25% four times in five, though small ones can be far off."}, "notes": ["The gradients are for atoms at rest. Vzz is the tensor's principal value of largest size. A coupling is the size of eQVzz/h, for the isotope's tabulated quadrupole moment Q (Stone, IAEA, INDC(NDS)-0833, 2021). A site's number counts its element's sites in the structure's order.", "Spin–orbit coupling is left out, which can move the gradients at and beside Te. In our tests it moved some heavy elements' by next to nothing, and Bi's in Bi₂Se₃ by over half.", "The gradient at Pd is what is left of large parts that cancel. In our repeats of gradients over 0.3 × 10²¹ V/m² that passed our other checks, our DFT code's and VASP's sizes differed by over a quarter at 3 of 36 sites of Pd and 12 of 55 of Pt.", "The gradient at Ni is less sure than the known error says. In our repeats of gradients over 0.3 × 10²¹ V/m² that passed our other checks, our DFT code's and VASP's sizes differed by over a quarter at 17 of 48 sites of Ni and 12 of 44 of Ir, against 4% of all others."], "caution": "Some of these results are doubtful; see the notes after them.", "values": {"sites": {"Ni": {"Vzz_1e21_V_per_m2": 0.91, "asymmetry": 0.57, "Vzz_axis": "at 38° to its shortest bond (to Te)", "isotope": "61Ni", "quadrupole_coupling_size_MHz": 3.57, "highest_NQR_line_MHz": 1.88}, "Pd": {"Vzz_1e21_V_per_m2": -1.24, "asymmetry": 0.64, "isotope": "105Pd", "quadrupole_coupling_size_MHz": 19.9, "highest_NQR_line_MHz": 5.58}, "Te1": {"Vzz_1e21_V_per_m2": -19.4, "asymmetry": 0.08}, "Te2": {"Vzz_1e21_V_per_m2": 9.11, "asymmetry": 0.02}, "Te3": {"Vzz_1e21_V_per_m2": 21.8, "asymmetry": 0.3}}}, "structure": {"cell": {"a": 5.519, "b": 3.77, "c": 6.197, "beta": 113.47}, "sites": [["Ni", "1a", 0, 0, 0], ["Pd", "1b", 0.4479, 0.5, 0.3118], ["Te", "1a", 0.5756, 0, 0.643], ["Te", "1b", 0.2012, 0.5, 0.8521], ["Te", "1b", 0.914, 0.5, 0.2359]], "relaxed_in": "r²SCAN", "starting_structure": "a calculated one from the Alexandria database"}, "ground_state": {"method": "r²SCAN", "program": "our DFT code", "energy_above_hull_meV_per_atom": 91, "magnetic_order": "none"}, "notes_on_the_results": {"notes": ["By Löwdin's projections, Ni's d orbitals hold 8.86 electrons, and dxy + dx²−y² − (dxz + dyz)/2 − dz² is −0.05, with z along the axis of Vzz. These counts move charge from anions to cations, so they compare only between sites with like neighbours, and to about 0.03 electron. A positive imbalance makes Vzz more positive, but uneven p orbitals, which aren't counted, often outweigh it.", "At Pd, Te1, Te2 and Te3, a coarser mesh of k-points may change the gradient by up to a quarter, or by 0.04 × 10²¹ V/m² where it is small."]}, "run_times": {"this_property": ["Our DFT code, r²SCAN single point with electric field gradients, 2 runs (5 atoms): 16 s (1,600 k-points) and 28 s (3,380 k-points) on 16 vCPUs (AMD EPYC).", "Our DFT code, r²SCAN single point (5 atoms, 770 k-points): 41 s on 4 vCPUs (AMD EPYC).", "Together these used 14 vCPU-minutes."]}}